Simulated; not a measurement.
{"formula": "Ba2RuO4", "space_group": "I4/mmm", "property": "plasma frequency and Fermi velocity", "method": {"name": "r²SCAN", "program": "The DFT code and BoltzTraP2 26.3.1", "known_error": "In our tests on 28 metals, its plasma frequencies missed the measured ones by 13% in the median and were mostly too high, most of all in the magnets Fe and FeSn, at 1.7 and 2.6 times the measured."}, "notes": ["BoltzTraP2 interpolated the bands from 525 irreducible k-points. The sums over the Fermi surface are at 300 K, without spin–orbit coupling. The plasma frequency is Drude's, unscreened. All electrons are taken to have one mean free path λ, which isn't calculated. Correlations that make electrons heavier are left out.", "These are the figures of the magnetic order that is given, and can change much with that order.", "The remaining notes are on the crystal's structure and ground state.", "Without a U, r²SCAN can turn an insulating oxide or halide with moments into a metal.", "r²SCAN can give a metal moments that are too large, or that the real one lacks, and can choose the wrong order."], "caution": "The crystal's structure or ground state is in some doubt; see the notes after the results.", "values": {"plasma_frequency_eV": 2.42, "rms_fermi_velocity_1e5_m_per_s": 3.51, "resistivity_times_mean_free_path_1e-16_ohm_m2": 31.7, "lowest_plasma_frequency_eV": 0.55, "highest_plasma_frequency_eV": 2.94, "resistivity_times_mean_free_path_along_best_axis_1e-16_ohm_m2": 21.8, "resistivity_times_mean_free_path_along_worst_axis_1e-16_ohm_m2": 372, "spin_polarisation_of_current_percent": -75}, "structure": {"cell": {"a": 4.002, "c": 13.385}, "sites": [["Ba", "4e", 0, 0, 0.3549], ["Ru", "2a", 0, 0, 0], ["O", "4c", 0, 0.5, 0], ["O", "4e", 0, 0, 0.1531]], "relaxed_in": "r²SCAN", "starting_structure": "a calculated one from the Materials Project"}, "ground_state": {"method": "r²SCAN", "program": "dft", "energy_above_hull_meV_per_atom": 0, "magnetic_order": "ferromagnetic", "kind_of_order_is_decided_in_this_method": false}, "notes_on_the_results": {"notes": ["The plasma frequency is 2.94 eV in the ab plane and 0.55 along c, with a root mean square of 2.42.", "The resistivity times λ is 21.8 × 10⁻¹⁶ Ω m² in the ab plane and 372 along c, with a harmonic mean of 31.7.", "The mean plasma frequency is 0.86 eV for the majority spin and 2.27 eV for the minority spin, which add in squares. In these sums the two spins have 0.01 and 0.27 states per eV and atom, with root-mean-square velocities of 6.07 and 3.35 × 10⁵ m/s. With one relaxation time, the current's spin polarisation is 75%, in favour of the minority spin.", "The remaining notes are on the crystal's structure and ground state.", "The magnetic order is undecided, since the lowest states are too close to rank with confidence.", "The ground state leaves out spin–orbit coupling, which is strong on Ru, and can change or remove the moments, and with them the order and any gap."]}, "run_times": {"this_property": ["r²SCAN single point with band energies, 5 runs (7 atoms, 1,600 k-points, spin-polarised): from 15 s (bands at 87 k-points) to 22 s (bands at 525 k-points) on 16 vCPUs (AMD EPYC), summing to 93 s.", "BoltzTraP2, band interpolation and Boltzmann transport, 3 runs (7 atoms, 8 bands): from 4 s (87 irreducible k-points) to 5 s (525 irreducible k-points) on 4 vCPUs (Intel Xeon), summing to 14 s.", "Together these used 26 vCPU-minutes."]}}